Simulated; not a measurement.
{"formula": "Na3TmY2S6", "space_group": "C2/m", "property": "effective masses", "method": {"name": "r²SCAN without spin–orbit coupling or phonons, as the bare bands' conductivity masses, averaged over each edge's carriers at 300 K", "program": "Our DFT code and BoltzTraP2 26.3.1", "known_error": "We have no test with 4f electrons in the core, and in our tests against HSE06 with spin–orbit coupling, r²SCAN's mean masses were 8% off for the electrons of 12 semiconductors and 13% off for the holes of nine, which were mostly too light."}, "notes": ["A carrier's mass is the harmonic mean over directions.", "The distance to the next band is the least at one k-point, among the states within 0.1 eV of the edge.", "Real 4f levels, which are left out, can lie within the gap, and then take the place of a band edge.", "Coordinates of k are in the reciprocal axes of the conventional cell.", "The remaining notes are on the crystal's structure and ground state.", "Tm is calculated as trivalent, with its 4f electrons held in the core, so their moment and levels are left out. Its PAW file is pslibrary's, regenerated with an added f projector that was set by agreement with VASP.", "Tm's empty 4f level may really lie below the conduction band, and narrow the gap.", "The gap in r²SCAN is usually too narrow, unless a real 4f level lies inside it."], "values": {"electron_mass_mₑ": 0.57, "electron_masses_by_direction_mₑ": {"along a": 0.51, "along b": 0.51, "normal to the ab plane": 0.74}, "electron_density_of_states_mass_mₑ": 1.4, "effective_density_of_conduction_states_at_300_K_per_cm3": 4.3e+19, "conduction_bottom_at": "zone-boundary point k = (0.5, 0.5, −0.5)", "distance_to_the_next_conduction_band_eV": 0.41, "hole_mass_mₑ": 1.0, "hole_masses_by_direction_mₑ": {"along a": 0.79, "along b": 0.8, "normal to the ab plane": 2.8}, "hole_density_of_states_mass_mₑ": 2.0, "effective_density_of_valence_states_at_300_K_per_cm3": 7.2e+19, "valence_top_at": "Γ", "distance_to_the_next_valence_band_eV": 0.0}, "structure": {"cell": {"a": 6.849, "b": 11.865, "c": 6.998, "beta": 109.05}, "sites": [["Na", "2a", 0, 0, 0], ["Na", "4g", 0, 0.3331, 0], ["Tm", "2d", 0, 0.5, 0.5], ["Y", "4h", 0, 0.1666, 0.5], ["S", "4i", 0.2462, 0, 0.7271], ["S", "8j", 0.2406, 0.3352, 0.7275]], "relaxed_in": "r²SCAN", "starting_structure": "a calculated one from the Alexandria database"}, "ground_state": {"method": "r²SCAN", "program": "our DFT code", "energy_above_hull_meV_per_atom": 0, "magnetic_order_without_4f_moments": "none"}, "notes_on_the_results": {"notes": ["Two bands meet at the valence top, to within 5 meV."]}, "run_times": {"this_property": ["Our DFT code, r²SCAN single point with band energies, 6 runs (12 atoms, 36 k-points): from 7 s (bands at 64 k-points) to 18 s (bands at 284 k-points) on 16 vCPUs (Intel Xeon), summing to 79 s.", "BoltzTraP2, band interpolation and Boltzmann transport (12 atoms, 6 bands, 650 irreducible k-points): 44 s on 4 vCPUs (AMD EPYC).", "Together these used 24 vCPU-minutes."]}}